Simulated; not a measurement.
{"material": "amorphous SiO₂/largely crystalline HfO₂ with an oxide layer of 75% P and 25% Li", "family": "dipole layers between amorphous silica and largely crystalline hafnia", "design": {"dopant": "Li", "codopant": "P", "share": 75}, "added_cations_1e14_per_cm2": {"Li": 1.81, "P": 5.44}, "method": "Learned potentials made this structure. NEP89 quenched the two films, and PET-MAD relaxed them, and then, with every mass set to 25 u, melted the middle of the stack at 5000 K, held it at 3200 K for 4.5 ps, cooled it to 1400 K in 9 ps and then to 100 K, and relaxed it. r²SCAN at 500 eV (PAW, Γ point, dipole correction) then relaxed it for up to 12 steps, towards 0.12 eV/Å. Atoms tagged 0 stayed where the potentials put them, and those tagged 2 moved as one body. The undoped stacks' and crystalline oxides' values were calculated beforehand in the DFT code, with the same PAW files. A threshold shift is the vacuum step of a blank, which is the same stack with a layer of HfO₂, less this stack's. In trials with P alone, no chain of bonds joined the silica to the hafnia in 3 of 16 cells. The shift of such a cell is that of two separate faces with the oxide between them, and not of a bonded gate stack.", "check_against_measurements": "This method missed its check: for six elements, differences between mean shifts were 0.32 V off, where 0.25 was allowed and predicting no change gives 0.44. That supports a large change's direction, and not its size. The other quantities are unchecked. No measured shift was compared for Li. No measured shift was compared for P.", "limits": "There is no silicon channel, gate metal or fixed charge, and the layer was put at the interface by hand. The potentials have no explicit long-range electrostatics. PET-MAD's energies favour large dipoles more than r²SCAN's do, so it probably exaggerates differences between layers. The slab's free faces can set its gap. The melt's height is fixed by an assumed volume for each oxide, which the added thickness mostly repeats.", "note": "This is one small glass. Its step scatters from glass to glass by 0.6 to 1.2 V, depending on the layer, so only the mean of many is a prediction. A state's shares are as the DFT code divides it among the atoms, and another division would give other shares.", "zero_of_the_shifts": "The blank only adds HfO₂ to HfO₂, which should shift nothing, yet its vacuum step lies 0.26 ± 0.05 V from that of the stack with no layer, for an unknown cause. So the zero of these shifts is unsure by about that much, and those from the blank were mostly more negative than the measured ones.", "threshold_shift_of_all_cells_V": {"mean": -0.681, "standard_error": 0.123, "cells": 127, "mean_from_the_stack_with_no_layer": -0.417}, "r2SCAN": {"vacuum_step_hafnia_less_silica_eV": -1.188, "slab_gap_eV": 4.071, "highest_filled_state_shares": {"O": 0.96, "Si": 0.0, "Hf": 0.04, "P": 0.0, "Li": 0.0}, "lowest_empty_state_shares": {"O": 0.44, "Si": 0.0, "Hf": 0.56, "P": 0.0, "Li": 0.0}, "threshold_shift_V": -0.164, "largest_force_left_eV_per_angstrom": 0.043, "dopants": {"Li": {"effective_coordination_number": 3.26, "oxygen_bond_angstrom": 1.938, "share_of_its_oxygens_on_Si": 0.12, "share_of_its_oxygens_on_Hf": 0.38}, "P": {"effective_coordination_number": 3.84, "oxygen_bond_angstrom": 1.535, "share_of_its_oxygens_on_Si": 0.09, "share_of_its_oxygens_on_Hf": 0.73}}, "Si_O_Si_bridges": 46, "oxygens_on_one_Si": 4, "O_O_bonds": 0}, "structure_from_the_learned_potentials": {"cell_angstrom": [10.5, 10.5, 29.0], "elements": "O O O O Si O O Si O Si O Si O O O O O Si Si O O Si Si Si O Si O O O Si O O O Si Si O O O Si O Si O O Si O Si O O Si O O O O O Si O O O O O O Si O Si Si O O O Si O O Si O O Hf O O O O O Hf O Hf Hf O O O Hf Hf O Hf Hf O O Hf Hf O O O O O O O O O Hf O O Hf Hf O O O O O O O Hf O O O Hf Hf Hf O Hf Hf O O O Hf O O O Hf O O O Hf O Hf O Hf O O P O O O O O O Li P O O Li P P O O O O O O O P P", "tags": "111010101100111010101010011111110101000001110000000000011001110011110001112212122212112122222111111122121221212212112121112111222212211221112122111111111111111111111111", "positions_angstrom": [[4.456, 8.202, 14.757], [7.61, 8.402, 9.327], [10.084, 2.372, 11.911], [5.884, 2.443, 5.289], [1.067, 5.466, 10.323], [0.564, 1.267, 5.204], [5.691, 0.05, 13.908], [8.22, 1.629, 8.089], [8.783, 6.15, 9.293], [4.014, 5.182, 10.155], [4.979, 0.571, 7.055], [3.121, 4.092, 7.472], [6.394, 9.584, 11.527], [0.424, 8.948, 9.516], [0.994, 9.947, 11.903], [8.508, 2.124, 5.05], [9.054, 9.997, 10.878], [9.2, 8.319, 5.667], [1.45, 7.974, 8.767], [8.0, 7.351, 5.061], [5.647, 1.26, 9.382], [5.835, 0.018, 8.308], [7.796, 8.9, 10.884], [1.862, 1.843, 8.567], [3.276, 1.653, 5.421], [4.354, 7.76, 8.881], [8.691, 2.313, 9.556], [3.315, 4.975, 8.74], [0.039, 6.243, 11.326], [2.104, 10.445, 13.007], [8.611, 4.518, 11.212], [1.1, 6.403, 8.997], [7.012, 6.582, 7.338], [8.955, 6.116, 10.925], [3.934, 6.487, 5.959], [2.915, 8.264, 9.41], [9.583, 1.3, 7.286], [5.411, 6.386, 5.265], [4.66, 1.943, 6.239], [0.157, 7.94, 5.017], [6.974, 6.236, 5.736], [0.74, 1.09, 9.682], [3.136, 1.995, 9.591], [9.525, 3.272, 10.604], [1.915, 0.639, 7.475], [9.534, 1.0, 5.683], [1.792, 3.168, 7.604], [2.84, 7.321, 5.1], [8.152, 7.243, 8.298], [7.395, 0.229, 7.901], [2.162, 9.77, 5.214], [4.149, 7.168, 7.401], [7.429, 4.682, 5.418], [3.195, 5.057, 6.184], [1.643, 8.293, 5.597], [4.916, 1.445, 11.729], [4.87, 6.568, 9.925], [9.048, 9.944, 5.416], [7.467, 2.858, 7.331], [8.192, 7.421, 11.58], [4.795, 3.789, 10.516], [5.188, 10.463, 12.381], [4.41, 3.12, 7.328], [1.981, 0.748, 5.83], [4.615, 2.141, 10.29], [0.374, 4.01, 9.967], [5.273, 9.094, 8.768], [2.598, 5.454, 10.979], [7.337, 3.072, 5.723], [9.196, 7.953, 7.27], [1.437, 8.235, 7.194], [0.184, 10.216, 10.496], [7.772, 7.968, 20.359], [5.324, 8.255, 17.338], [2.257, 0.542, 23.555], [0.505, 6.941, 23.979], [7.045, 4.46, 17.462], [2.261, 9.789, 21.97], [5.45, 6.359, 19.062], [5.758, 9.796, 21.967], [9.256, 0.543, 23.553], [5.758, 7.269, 22.168], [1.501, 10.028, 16.634], [5.757, 0.546, 23.551], [10.294, 9.328, 17.524], [2.004, 6.286, 16.737], [5.757, 2.019, 22.161], [0.711, 1.78, 18.898], [7.509, 8.383, 22.451], [7.508, 4.5, 23.924], [5.757, 5.795, 23.556], [0.509, 3.128, 22.453], [4.009, 4.5, 23.927], [1.86, 0.168, 18.916], [8.845, 8.072, 16.533], [2.303, 8.801, 19.633], [0.86, 1.475, 16.805], [7.596, 8.924, 15.376], [4.175, 4.655, 17.54], [3.912, 3.836, 20.192], [0.508, 4.498, 23.924], [9.258, 7.264, 22.158], [2.657, 6.612, 19.282], [7.511, 6.943, 23.978], [0.256, 5.69, 20.142], [7.508, 3.133, 22.45], [2.258, 7.261, 22.165], [0.488, 5.316, 15.069], [4.006, 8.381, 22.455], [8.873, 5.864, 20.339], [7.508, 9.751, 23.926], [0.506, 9.748, 23.921], [4.324, 0.404, 16.985], [2.258, 2.011, 22.163], [2.655, 8.638, 17.61], [4.172, 8.577, 20.246], [4.006, 6.941, 23.983], [9.286, 9.496, 19.484], [9.259, 2.014, 22.163], [7.891, 8.815, 18.136], [7.511, 4.348, 20.144], [1.974, 4.702, 19.823], [4.007, 3.132, 22.452], [5.79, 9.664, 15.659], [6.662, 0.752, 16.78], [3.841, 6.835, 17.681], [2.257, 5.792, 23.556], [5.757, 4.547, 21.969], [4.007, 1.692, 23.979], [4.009, 9.75, 23.928], [5.661, 4.326, 19.304], [7.507, 1.693, 23.976], [9.255, 9.792, 21.968], [0.184, 2.547, 14.377], [6.021, 8.426, 19.259], [9.259, 4.541, 21.967], [0.508, 1.69, 23.982], [0.758, 3.057, 20.401], [0.79, 3.494, 16.127], [1.434, 3.652, 18.081], [9.257, 5.794, 23.55], [0.383, 8.516, 20.258], [0.509, 8.378, 22.45], [2.26, 4.54, 21.972], [9.412, 4.024, 16.863], [5.515, 0.911, 17.848], [1.844, 10.098, 14.602], [5.518, 2.363, 18.328], [1.339, 4.0, 12.675], [5.792, 10.469, 19.034], [4.325, 5.924, 15.599], [8.278, 6.153, 15.984], [2.537, 5.303, 12.83], [0.754, 2.674, 12.958], [4.314, 6.191, 13.069], [5.276, 3.51, 15.486], [6.664, 2.801, 16.502], [8.368, 5.129, 17.134], [4.154, 4.282, 16.029], [0.315, 7.788, 15.567], [9.497, 0.908, 19.318], [2.326, 6.883, 14.327], [2.778, 3.834, 15.566], [3.593, 9.946, 12.488], [8.834, 6.091, 18.281], [1.89, 1.592, 12.83], [1.223, 6.562, 15.478], [3.958, 6.858, 14.327]]}, "structure_after_r2SCAN": {"cell_angstrom": [10.5, 10.5, 29.0], "elements": "O O O O Si O O Si O Si O Si O O O O O Si Si O O Si Si Si O Si O O O Si O O O Si Si O O O Si O Si O O Si O Si O O Si O O O O O Si O O O O O O Si O Si Si O O O Si O O Si O O Hf O O O O O Hf O Hf Hf O O O Hf Hf O Hf Hf O O Hf Hf O O O O O O O O O Hf O O Hf Hf O O O O O O O Hf O O O Hf Hf Hf O Hf Hf O O O Hf O O O Hf O O O Hf O Hf O Hf O O P O O O O O O Li P O O Li P P O O O O O O O P P", "tags": "111010101100111010101010011111110101000001110000000000011001110011110001112212122212112122222111111122121221212212112121112111222212211221112122111111111111111111111111", "positions_angstrom": [[4.882, 8.036, 14.292], [7.609, 8.406, 9.3], [10.089, 2.301, 11.782], [5.884, 2.443, 5.289], [1.073, 5.458, 10.327], [0.564, 1.267, 5.204], [5.736, 0.073, 13.753], [8.22, 1.629, 8.089], [8.785, 6.149, 9.288], [4.03, 5.221, 10.149], [4.979, 0.571, 7.055], [3.121, 4.092, 7.472], [6.448, 9.612, 11.417], [0.362, 8.923, 9.423], [1.049, 9.823, 11.753], [8.508, 2.124, 5.05], [9.075, 10.003, 10.836], [9.2, 8.319, 5.667], [1.44, 7.951, 8.754], [8.0, 7.351, 5.061], [5.649, 1.284, 9.354], [5.835, 0.018, 8.308], [7.836, 8.9, 10.839], [1.862, 1.843, 8.567], [3.276, 1.653, 5.421], [4.338, 7.776, 8.874], [8.67, 2.312, 9.539], [3.327, 4.977, 8.736], [0.037, 6.228, 11.324], [2.227, 10.363, 12.736], [8.611, 4.509, 11.201], [1.099, 6.387, 8.993], [7.012, 6.582, 7.338], [8.958, 6.11, 10.917], [3.934, 6.487, 5.959], [2.894, 8.266, 9.407], [9.583, 1.3, 7.286], [5.411, 6.386, 5.265], [4.66, 1.943, 6.239], [0.157, 7.94, 5.017], [6.974, 6.236, 5.736], [0.739, 1.077, 9.642], [3.134, 2.006, 9.588], [9.514, 3.283, 10.551], [1.915, 0.639, 7.475], [9.534, 1.0, 5.683], [1.792, 3.168, 7.604], [2.84, 7.321, 5.1], [8.152, 7.243, 8.298], [7.395, 0.229, 7.901], [2.162, 9.77, 5.214], [4.149, 7.168, 7.401], [7.429, 4.682, 5.418], [3.195, 5.057, 6.184], [1.643, 8.293, 5.597], [4.96, 1.503, 11.688], [4.884, 6.6, 9.897], [9.048, 9.944, 5.416], [7.467, 2.858, 7.331], [8.206, 7.428, 11.558], [4.805, 3.818, 10.49], [5.254, 10.485, 12.23], [4.41, 3.12, 7.328], [1.981, 0.748, 5.83], [4.626, 2.181, 10.253], [0.352, 4.024, 9.911], [5.256, 9.107, 8.77], [2.61, 5.494, 10.961], [7.337, 3.072, 5.723], [9.196, 7.953, 7.27], [1.437, 8.235, 7.194], [0.184, 10.187, 10.406], [8.151, 7.885, 19.913], [5.637, 8.17, 16.944], [2.636, 0.446, 23.099], [0.884, 6.844, 23.523], [7.357, 4.418, 17.03], [2.64, 9.692, 21.515], [5.795, 6.266, 18.637], [6.137, 9.7, 21.511], [9.636, 0.447, 23.097], [6.137, 7.173, 21.712], [1.784, 9.937, 16.31], [6.136, 0.449, 23.096], [10.58, 9.216, 17.115], [2.324, 6.179, 16.355], [6.136, 1.923, 21.706], [1.024, 1.671, 18.486], [7.888, 8.286, 21.995], [7.887, 4.404, 23.468], [6.136, 5.699, 23.1], [0.888, 3.032, 21.997], [4.388, 4.403, 23.472], [2.159, 0.05, 18.497], [9.15, 7.978, 16.071], [2.652, 8.683, 19.224], [1.165, 1.393, 16.434], [7.913, 8.876, 14.933], [4.472, 4.52, 17.158], [4.291, 3.708, 19.768], [0.887, 4.402, 23.468], [9.637, 7.168, 21.702], [3.03, 6.507, 18.88], [7.89, 6.846, 23.522], [0.639, 5.57, 19.651], [7.888, 3.036, 21.994], [2.637, 7.165, 21.709], [0.817, 5.237, 14.664], [4.386, 8.284, 21.999], [9.282, 5.785, 19.886], [7.887, 9.654, 23.47], [0.885, 9.652, 23.466], [4.772, 0.335, 16.743], [2.637, 1.915, 21.707], [2.989, 8.533, 17.202], [4.533, 8.497, 19.799], [4.385, 6.845, 23.527], [9.612, 9.383, 19.026], [9.638, 1.918, 21.707], [8.199, 8.678, 17.67], [7.914, 4.28, 19.694], [2.377, 4.583, 19.378], [4.386, 3.035, 21.997], [6.114, 9.572, 15.376], [7.104, 0.677, 16.42], [4.184, 6.736, 17.272], [2.636, 5.695, 23.1], [6.136, 4.451, 21.513], [4.386, 1.595, 23.523], [4.388, 9.653, 23.472], [6.051, 4.238, 18.911], [7.886, 1.596, 23.52], [9.634, 9.696, 21.512], [0.334, 2.417, 14.154], [6.383, 8.309, 18.864], [9.638, 4.445, 21.511], [0.887, 1.593, 23.526], [1.138, 2.959, 19.965], [1.109, 3.439, 15.77], [1.79, 3.55, 17.666], [9.636, 5.698, 23.094], [0.722, 8.407, 19.808], [0.888, 8.281, 21.994], [2.639, 4.444, 21.516], [9.728, 3.962, 16.471], [6.006, 0.833, 17.531], [2.081, 10.018, 14.32], [6.016, 2.28, 18.013], [1.423, 3.875, 12.405], [6.323, 10.376, 18.697], [4.677, 5.798, 15.224], [8.588, 6.06, 15.518], [2.782, 4.967, 12.764], [0.837, 2.559, 12.722], [4.627, 5.931, 12.71], [5.581, 3.355, 15.127], [7.063, 2.701, 16.054], [8.683, 5.073, 16.697], [4.475, 4.162, 15.645], [0.654, 7.698, 15.167], [9.821, 0.796, 18.894], [2.689, 6.781, 13.959], [3.095, 3.768, 15.124], [3.702, 9.891, 12.192], [9.162, 6.054, 17.821], [1.968, 1.493, 12.53], [1.56, 6.476, 15.088], [4.321, 6.704, 13.922]]}, "run_times": ["melt and quench of 2 cells with the learned potential PET-MAD, 64 runs (168 atoms): 2,181 to 4,657 s each on 4 vCPUs (AMD EPYC, Intel Xeon).", "r²SCAN relaxation, 128 runs (168 atoms): 106 to 568 s each on 16 vCPUs (AMD EPYC, Intel Xeon).", "HSE06 single point, 4 runs (168 atoms): 390 to 736 s each on 16 vCPUs (AMD EPYC, Intel Xeon)."]}